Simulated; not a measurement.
{"formula": "LaNbNi2Sn2", "space_group": "Pmn2_1", "property": "Bader charges", "method": {"name": "r²SCAN, with Bader's analysis of the density", "program": "our DFT code", "known_error": "In our tests on over 100 crystals, our DFT code's and VASP's mean charges of an element differed by 0.01 e in the median, and by about 0.3 e at most, in perchlorates, where our DFT code's match a calculation with all the electrons."}, "notes": ["Sites are numbered by element in the order of the structure's list, and are given only where an element's atoms differ by 0.05 e or more.", "A Bader charge is not an oxidation state: in a salt it's usually smaller, and in an alloy it also counts how the atoms share the space.", "Our own script averages the atoms' charges, and gives any maximum of the density on a bond between two like atoms of a non-metal or metalloid to those atoms.", "The values leave out spin–orbit coupling.", "The remaining notes are on the crystal's structure and ground state.", "In an intermetallic compound, boride, carbide or silicide of a transition metal, the gap in r²SCAN can be too wide as well as too narrow."], "structure": {"cell": {"a": 4.368, "b": 9.066, "c": 6.343}, "sites": [["La", "2a", 0, 0.1169, 0], ["Nb", "2a", 0, 0.6178, 0.0029], ["Ni", "2a", 0, 0.3944, 0.2609], ["Ni", "2a", 0, 0.831, 0.2246], ["Sn", "2a", 0, 0.1569, 0.497], ["Sn", "2a", 0, 0.6123, 0.5137]], "relaxed_in": "r²SCAN", "starting_structure": "a calculated one from the Open Quantum Materials Database"}, "values": {"mean_charges_e": {"La": 1.37, "Nb": 1.14, "Ni": -0.89, "Sn": -0.37}, "charges_of_unlike_sites_e": {"Sn1": -0.51, "Sn2": -0.23}, "mean_basin_volumes_Å3": {"La": 22.3, "Nb": 16.6, "Ni": 17.2, "Sn": 26.1}}, "ground_state": {"method": "r²SCAN", "program": "our DFT code", "energy_above_hull_meV_per_atom": 52, "magnetic_order": "none"}, "run_times": {"this_property": ["Our DFT code, r²SCAN single point with Bader charges (12 atoms, 144 k-points): 77 s on 4 vCPUs (Intel Xeon)."]}}